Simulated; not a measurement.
{"formula": "Ba2CaPd3O6", "space_group": "Fmmm", "property": "infrared spectrum", "method": {"name": "r²SCAN, from the harmonic vibrations at Γ and the Born charges", "program": "dft", "known_error": "In our tests of r²SCAN on 200 measured infrared and Raman lines of 41 crystals, half of the frequencies were within 1.6% and nine in ten within 7%, soft ones worst, but no intensity was compared with a measurement."}, "notes": ["By symmetry, the optical modes are 10Ag + 8B1g + 9B2g + 9B3g, seen in Raman spectra alone; 10B1u + 9B2u + 9B3u, seen in infrared spectra alone; and 5Au, seen in neither.", "Only a few kinds of bond are examined in naming a mode's motion, so it may also stretch others.", "The lines are at their harmonic, transverse frequencies. Stability away from Γ wasn't calculated. Intensities are areas, averaged over directions and for a mole of the formula as it's written. A relative one has the largest as 100, and is null where symmetry forbids the line. Brackets give the direction of the field that is absorbed. Only the main shares of the kinetic energy are given.", "The remaining notes are on the crystal's structure and ground state.", "In our tests on compounds of Rh, Ir, Pd, Pt or Au with oxygen or a halogen, the gap in r²SCAN was typically 30 to 50% narrower than HSE06's, which may itself be too wide."], "caution": "Some of these results are doubtful; see the notes after them.", "values": {"infrared_active_lines": 28, "strongest_line_cm-1": 512, "its_intensity_km_per_mol": 1351, "total_intensity_km_per_mol": 5706, "highest_polar_longitudinal_frequency_cm-1": 591, "lines": [{"frequency_cm-1": 21, "symmetry": "B3u (∥ a)", "relative_intensity": 7, "raman_active": false, "kinetic_energy": "Ba 82%"}, {"frequency_cm-1": 43, "symmetry": "B3g", "relative_intensity": null, "raman_active": true, "kinetic_energy": "Ba 98%"}, {"frequency_cm-1": 56, "symmetry": "B1u (∥ c)", "relative_intensity": 9, "raman_active": false, "kinetic_energy": "Ba 70%, Pd 21%"}, {"frequency_cm-1": 59, "symmetry": "B1g", "relative_intensity": null, "raman_active": true, "kinetic_energy": "Ba 99%"}, {"frequency_cm-1": 71, "symmetry": "B2g", "relative_intensity": null, "raman_active": true, "kinetic_energy": "Pd 72%, O 18%", "motion": "bends Pd₆O₁₂ groups"}, {"frequency_cm-1": 80, "symmetry": "Ag", "relative_intensity": null, "raman_active": true, "kinetic_energy": "Ba 97%"}, {"frequency_cm-1": 84, "symmetry": "B2u (∥ b)", "relative_intensity": 4, "raman_active": false, "kinetic_energy": "Ba 90%"}, {"frequency_cm-1": 89, "symmetry": "Ag", "relative_intensity": null, "raman_active": true, "kinetic_energy": "Pd 71%, O 17%", "motion": "bends Pd₆O₁₂ groups"}, {"frequency_cm-1": 90, "symmetry": "B3u (∥ a)", "relative_intensity": 5, "raman_active": false, "kinetic_energy": "Ba 79%, Pd 17%"}, {"frequency_cm-1": 90, "symmetry": "B3g", "relative_intensity": null, "raman_active": true, "kinetic_energy": "Ba 67%, Pd 19%"}, {"frequency_cm-1": 92, "symmetry": "B2g", "relative_intensity": null, "raman_active": true, "kinetic_energy": "Pd 75%, O 24%", "motion": "turns Pd₆O₁₂ groups"}, {"frequency_cm-1": 96, "symmetry": "B1g", "relative_intensity": null, "raman_active": true, "kinetic_energy": "Ba 75%, Pd 21%"}, {"frequency_cm-1": 107, "symmetry": "B3g", "relative_intensity": null, "raman_active": true, "kinetic_energy": "Pd 57%, O 21%, Ba 19%", "motion": "turns Pd₆O₁₂ groups"}, {"frequency_cm-1": 118, "symmetry": "B2g", "relative_intensity": null, "raman_active": true, "kinetic_energy": "Ba 93%"}, {"frequency_cm-1": 121, "symmetry": "B1u (∥ c)", "relative_intensity": 3, "raman_active": false, "kinetic_energy": "Ba 91%"}, {"frequency_cm-1": 125, "symmetry": "B3u (∥ a)", "relative_intensity": 0, "raman_active": false, "kinetic_energy": "Pd 98%", "motion": "bends Pd₆O₁₂ groups"}, {"frequency_cm-1": 127, "symmetry": "B1g", "relative_intensity": null, "raman_active": true, "kinetic_energy": "Pd 59%, Ba 25%, O 16%", "motion": "turns Pd₆O₁₂ groups"}, {"frequency_cm-1": 138, "symmetry": "B2u (∥ b)", "relative_intensity": 22, "raman_active": false, "kinetic_energy": "Ba 53%, Pd 37%"}, {"frequency_cm-1": 147, "symmetry": "B2u (∥ b)", "relative_intensity": 2, "raman_active": false, "kinetic_energy": "Pd 62%, O 23%", "motion": "bends Pd₆O₁₂ groups"}, {"frequency_cm-1": 154, "symmetry": "Au", "relative_intensity": null, "raman_active": false, "kinetic_energy": "Pd 78%, O 22%", "motion": "bends Pd₆O₁₂ groups"}, {"frequency_cm-1": 178, "symmetry": "Ag", "relative_intensity": null, "raman_active": true, "kinetic_energy": "Pd 93%", "motion": "bends Pd₆O₁₂ groups"}, {"frequency_cm-1": 186, "symmetry": "B1g", "relative_intensity": null, "raman_active": true, "kinetic_energy": "Pd 84%, O 16%", "motion": "bends Pd₆O₁₂ groups"}, {"frequency_cm-1": 186, "symmetry": "B3g", "relative_intensity": null, "raman_active": true, "kinetic_energy": "Ca 56%, O 29%"}, {"frequency_cm-1": 197, "symmetry": "B1u (∥ c)", "relative_intensity": 0, "raman_active": false, "kinetic_energy": "Pd 89%", "motion": "bends Pd₆O₁₂ groups"}, {"frequency_cm-1": 198, "symmetry": "B2u (∥ b)", "relative_intensity": 0, "raman_active": false, "kinetic_energy": "Ca 70%, O 18%"}, {"frequency_cm-1": 208, "symmetry": "B3u (∥ a)", "relative_intensity": 0, "raman_active": false, "kinetic_energy": "Pd 89%", "motion": "bends Pd₆O₁₂ groups"}, {"frequency_cm-1": 210, "symmetry": "B2g", "relative_intensity": null, "raman_active": true, "kinetic_energy": "Pd 56%, O 23%, Ca 18%", "motion": "bends Pd₆O₁₂ groups"}, {"frequency_cm-1": 213, "symmetry": "Ag", "relative_intensity": null, "raman_active": true, "kinetic_energy": "Pd 54%, O 24%, Ca 22%", "motion": "bends Pd₆O₁₂ groups"}, {"frequency_cm-1": 229, "symmetry": "B1u (∥ c)", "relative_intensity": 1, "raman_active": false, "kinetic_energy": "Pd 55%, O 40%", "motion": "bends Pd₆O₁₂ groups"}, {"frequency_cm-1": 242, "symmetry": "B3u (∥ a)", "relative_intensity": 11, "raman_active": false, "kinetic_energy": "Ca 61%, O 26%"}, {"frequency_cm-1": 247, "symmetry": "B1u (∥ c)", "relative_intensity": 9, "raman_active": false, "kinetic_energy": "Ca 57%, O 27%, Pd 16%"}, {"frequency_cm-1": 253, "symmetry": "B3g", "relative_intensity": null, "raman_active": true, "kinetic_energy": "O 96%", "motion": "bends Pd₆O₁₂ groups"}, {"frequency_cm-1": 263, "symmetry": "Ag", "relative_intensity": null, "raman_active": true, "kinetic_energy": "Ca 43%, Pd 42%, O 15%", "motion": "bends Pd₆O₁₂ groups"}, {"frequency_cm-1": 265, "symmetry": "B2g", "relative_intensity": null, "raman_active": true, "kinetic_energy": "Ca 41%, Pd 39%, O 18%", "motion": "bends Pd₆O₁₂ groups"}, {"frequency_cm-1": 266, "symmetry": "B2u (∥ b)", "relative_intensity": 0, "raman_active": false, "kinetic_energy": "O 92%", "motion": "bends Pd₆O₁₂ groups"}, {"frequency_cm-1": 273, "symmetry": "B1g", "relative_intensity": null, "raman_active": true, "kinetic_energy": "O 99%", "motion": "bends Pd₆O₁₂ groups"}, {"frequency_cm-1": 287, "symmetry": "Au", "relative_intensity": null, "raman_active": false, "kinetic_energy": "O 98%", "motion": "bends Pd₆O₁₂ groups"}, {"frequency_cm-1": 292, "symmetry": "B2u (∥ b)", "relative_intensity": 0, "raman_active": false, "kinetic_energy": "O 82%, Ca 16%", "motion": "bends Pd₆O₁₂ groups"}, {"frequency_cm-1": 300, "symmetry": "B3g", "relative_intensity": null, "raman_active": true, "kinetic_energy": "O 70%, Ca 30%", "motion": "bends Pd₆O₁₂ groups"}, {"frequency_cm-1": 331, "symmetry": "Ag", "relative_intensity": null, "raman_active": true, "kinetic_energy": "O 65%, Ca 21%", "motion": "bends Pd₆O₁₂ groups"}, {"frequency_cm-1": 341, "symmetry": "B1u (∥ c)", "relative_intensity": 29, "raman_active": false, "kinetic_energy": "O 68%, Ca 23%", "motion": "bends Pd₆O₁₂ groups"}, {"frequency_cm-1": 350, "symmetry": "B2g", "relative_intensity": null, "raman_active": true, "kinetic_energy": "O 62%, Ca 27%", "motion": "bends Pd₆O₁₂ groups"}, {"frequency_cm-1": 358, "symmetry": "B3u (∥ a)", "relative_intensity": 29, "raman_active": false, "kinetic_energy": "O 68%, Ca 29%", "motion": "bends Pd₆O₁₂ groups"}, {"frequency_cm-1": 384, "symmetry": "B1u (∥ c)", "relative_intensity": 7, "raman_active": false, "kinetic_energy": "O 76%, Pd 20%", "motion": "bends Pd₆O₁₂ groups"}, {"frequency_cm-1": 387, "symmetry": "Ag", "relative_intensity": null, "raman_active": true, "kinetic_energy": "O 92%", "motion": "bends Pd₆O₁₂ groups"}, {"frequency_cm-1": 414, "symmetry": "B1g", "relative_intensity": null, "raman_active": true, "kinetic_energy": "O 85%", "motion": "stretches Pd–O antisymmetrically"}, {"frequency_cm-1": 418, "symmetry": "Au", "relative_intensity": null, "raman_active": false, "kinetic_energy": "O 88%", "motion": "stretches Pd–O antisymmetrically"}, {"frequency_cm-1": 436, "symmetry": "B2u (∥ b)", "relative_intensity": 0, "raman_active": false, "kinetic_energy": "O 87%", "motion": "stretches Pd–O antisymmetrically"}, {"frequency_cm-1": 437, "symmetry": "B3g", "relative_intensity": null, "raman_active": true, "kinetic_energy": "O 93%", "motion": "stretches Pd–O antisymmetrically"}, {"frequency_cm-1": 449, "symmetry": "B2g", "relative_intensity": null, "raman_active": true, "kinetic_energy": "O 78%, Pd 22%", "motion": "stretches Pd–O antisymmetrically"}, {"frequency_cm-1": 453, "symmetry": "Au", "relative_intensity": null, "raman_active": false, "kinetic_energy": "O 93%", "motion": "stretches Pd–O antisymmetrically"}, {"frequency_cm-1": 457, "symmetry": "B1g", "relative_intensity": null, "raman_active": true, "kinetic_energy": "O 97%", "motion": "stretches Pd–O antisymmetrically"}, {"frequency_cm-1": 460, "symmetry": "B3u (∥ a)", "relative_intensity": 60, "raman_active": false, "kinetic_energy": "O 85%", "motion": "stretches Pd–O"}, {"frequency_cm-1": 464, "symmetry": "B2u (∥ b)", "relative_intensity": 2, "raman_active": false, "kinetic_energy": "O 93%", "motion": "stretches Pd–O"}, {"frequency_cm-1": 466, "symmetry": "B3g", "relative_intensity": null, "raman_active": true, "kinetic_energy": "O 99%", "motion": "stretches Pd–O"}, {"frequency_cm-1": 475, "symmetry": "B1u (∥ c)", "relative_intensity": 71, "raman_active": false, "kinetic_energy": "O 76%, Pd 23%", "motion": "stretches Pd–O antisymmetrically"}, {"frequency_cm-1": 487, "symmetry": "B3u (∥ a)", "relative_intensity": 38, "raman_active": false, "kinetic_energy": "O 90%", "motion": "stretches Pd–O"}, {"frequency_cm-1": 489, "symmetry": "B3g", "relative_intensity": null, "raman_active": true, "kinetic_energy": "O 85%", "motion": "stretches Pd–O"}, {"frequency_cm-1": 498, "symmetry": "B2g", "relative_intensity": null, "raman_active": true, "kinetic_energy": "O 96%", "motion": "stretches Pd–O"}, {"frequency_cm-1": 500, "symmetry": "Au", "relative_intensity": null, "raman_active": false, "kinetic_energy": "O 100%", "motion": "stretches Pd–O"}, {"frequency_cm-1": 503, "symmetry": "B2g", "relative_intensity": null, "raman_active": true, "kinetic_energy": "O 79%, Pd 19%", "motion": "stretches Pd–O"}, {"frequency_cm-1": 504, "symmetry": "Ag", "relative_intensity": null, "raman_active": true, "kinetic_energy": "O 97%", "motion": "stretches Pd–O"}, {"frequency_cm-1": 507, "symmetry": "B1g", "relative_intensity": null, "raman_active": true, "kinetic_energy": "O 82%, Pd 17%", "motion": "stretches Pd–O"}, {"frequency_cm-1": 512, "symmetry": "B2u (∥ b)", "relative_intensity": 100, "raman_active": false, "kinetic_energy": "O 78%, Pd 19%", "motion": "stretches Pd–O"}, {"frequency_cm-1": 517, "symmetry": "B1u (∥ c)", "relative_intensity": 0, "raman_active": false, "kinetic_energy": "O 92%", "motion": "stretches Pd–O"}, {"frequency_cm-1": 520, "symmetry": "Ag", "relative_intensity": null, "raman_active": true, "kinetic_energy": "O 84%", "motion": "stretches Pd–O"}, {"frequency_cm-1": 529, "symmetry": "B1u (∥ c)", "relative_intensity": 13, "raman_active": false, "kinetic_energy": "O 89%", "motion": "stretches Pd–O"}, {"frequency_cm-1": 532, "symmetry": "B3u (∥ a)", "relative_intensity": 0, "raman_active": false, "kinetic_energy": "O 99%", "motion": "stretches Pd–O symmetrically"}, {"frequency_cm-1": 576, "symmetry": "Ag", "relative_intensity": null, "raman_active": true, "kinetic_energy": "O 99%", "motion": "stretches Pd–O symmetrically"}]}, "structure": {"cell": {"a": 8.768, "b": 11.472, "c": 15.015}, "sites": [["Ba", "8f", 0.25, 0.25, 0.25], ["Ba", "8h", 0, 0.2319, 0], ["Ca", "8i", 0, 0, 0.3291], ["Pd", "8g", 0.3257, 0, 0], ["Pd", "16n", 0.1584, 0, 0.1516], ["O", "16m", 0, 0.1175, 0.1947], ["O", "32p", 0.1875, 0.1171, 0.3986]], "relaxed_in": "r²SCAN", "starting_structure": "a measured one from the Crystallography Open Database"}, "ground_state": {"method": "r²SCAN", "program": "dft", "energy_above_hull_meV_per_atom": 0, "magnetic_order": "none"}, "notes_on_the_results": {"notes": ["The Born charges, as means over directions and each element's atoms, are 3.10 for Ba, 2.43 for Ca, 1.03 for Pd and −1.95 for O. A line's dipole needn't follow from the mean Born charges, since their principal values run from 2.42 to 3.82 for Ba, from 1.12 to 3.13 for Ca, from −0.62 to 2.58 for Pd and from −2.41 to −1.11 for O.", "The polar mode at 21 cm⁻¹ is so soft that a small error in the forces would move it far."]}, "run_times": {"this_property": ["r²SCAN DFPT Γ-point phonons, permittivity and Born charges with their ground state (24 atoms, 45 k-points, further k-points of its own for the field's response): 1.9 min on 16 vCPUs (AMD EPYC).", "r²SCAN DFPT Γ-point phonons with their ground state (24 atoms, 189 k-points): 3.7 min on 16 vCPUs (AMD EPYC).", "Together these used 90 vCPU-minutes."]}}